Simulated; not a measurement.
{"formula": "Zr6Co5Rh", "space_group": "Cmmm", "property": "relaxed structure and formation energy", "method": {"name": "r²SCAN", "program": "dft", "known_error": "On magnetic metals in our tests, it missed measured formation enthalpies by 0.08 eV per atom and volumes by 2% on average. Its competing phases and elements may have used any of our builds. Put on one zero, their energies agreed within 0.13 meV per atom in nine of ten, but about one magnetic run in fifty ended in another state."}, "notes": ["A learned potential took the relaxation's first steps, and DFT finished it. No distortion of lower symmetry was looked for, except any that an order of spins or orbitals brings, so the crystal may be unstable against one.", "The hull is built from a list of measured and predicted phases of these elements, in the same method. Most of those were relaxed by a learned potential and then loosely by DFT, which in a few left the potential's cell as it was.", "In our tests the cohesive energies of 22 transition metals missed by 0.4 eV per atom on average, and a compound carries its elements' errors in proportion.", "The states at the Fermi level are averaged over about 0.1 eV.", "A label such as Zr1 counts that element's sites, in the structure's order.", "The formation energy is relative to ω-Zr (lower in r²SCAN than its usual form), ferromagnetic fcc Co (lower in r²SCAN than its usual form) and fcc Rh.", "Our list of phases has no other structure of this formula, so none was compared.", "r²SCAN puts the magnetic metals Cr, Fe and Co too low in energy beside many of their compounds, so one that has been made can seem unstable, most of all where that element is among its competing phases. In our tests, the formation energies of CoSb, Co₂P, Zr₂Co, HfCo₂, FeGe, FeSi and Cr₃Si lay about 0.1 to 0.2 eV per atom above measured ones, but those of Pt's alloys with Cr or Fe (CrPt₃, FePt, FePt₃ and Fe₃Pt) lay about as far below.", "r²SCAN can give a metal moments that are too large, or that the real one lacks, and can choose the wrong order."], "values": {"formation_energy_eV_per_atom": -0.401, "energy_above_hull_meV_per_atom": 9, "cohesive_energy_eV_per_atom": 5.67, "band_gap_eV": 0.0, "states_at_fermi_level_per_eV_per_atom": 0.58, "unenhanced_sommerfeld_coefficient_mJ_per_K2_per_mol_of_atoms": 1.37, "density_g_per_cm3": 7.8, "volume_Å3_per_atom": 16.76, "magnetic_order": "ferromagnetic", "kind_of_order_is_decided_in_this_method": true, "net_moment_μB_per_formula_unit": 5.83, "dimensions_of_bonding": 3, "is_polar": false, "nearest_neighbours_Å": {"Zr–Co": 2.76, "Zr–Rh": 2.81}, "neighbours": {"Zr1": "6 Co (2 at 2.76, 2 at 2.77 and 2 at 2.82 Å), 2 Rh at 2.81 Å and 6 Zr (1 at 3.17, 4 at 3.24 and 1 at 3.29 Å)", "Zr2": "7 Co at 2.77 to 2.81 Å, 1 Rh at 2.82 Å and 6 Zr at 3.19 to 3.25 Å", "Co1": "8 Zr (4 at 2.77 and 4 at 2.81 Å), 4 Co at 3.21 Å and 2 Rh at 3.23 Å", "Co2": "8 Zr (2 at 2.76 and 6 at 2.78 Å) and 6 Co (2 at 3.21, 2 at 3.23 and 2 at 3.25 Å)", "Co3": "8 Zr (2 at 2.77, 4 at 2.80 and 2 at 2.82 Å), 4 Co (2 at 3.21 and 2 at 3.23 Å) and 2 Rh at 3.23 Å", "Rh": "8 Zr (4 at 2.81 and 4 at 2.82 Å) and 6 Co at 3.23 Å"}, "lowest_mixture_of_other_formulas": [{"formula": "ZrCo", "space_group": "Pm-3m", "share_of_atoms": 0.833, "formation_energy_eV_per_atom": -0.318, "structure_is_from": "the Materials Project"}, {"formula": "ZrRh", "space_group": "Pnma", "share_of_atoms": 0.167, "formation_energy_eV_per_atom": -0.871, "structure_is_from": "the Materials Project"}], "energy_above_that_mixture_meV_per_atom": 9}, "structure": {"cell": {"a": 4.555, "b": 13.682, "c": 6.455}, "sites": [["Zr", "4k", 0, 0, 0.2454], ["Zr", "8n", 0, 0.3314, 0.2482], ["Co", "2b", 0.5, 0, 0], ["Co", "4i", 0, 0.1655, 0], ["Co", "4j", 0, 0.1671, 0.5], ["Rh", "2c", 0.5, 0, 0.5]], "relaxed_in": "r²SCAN", "before_relaxation": {"source": "a calculated one from the Alexandria database", "space_group": "Cmmm", "cell": {"a": 4.53, "b": 13.569, "c": 6.469}, "sites": [["Zr", "4k", 0, 0, 0.2443], ["Zr", "8n", 0, 0.331, 0.2475], ["Co", "2b", 0.5, 0, 0], ["Co", "4i", 0, 0.1654, 0], ["Co", "4j", 0, 0.1674, 0.5], ["Rh", "2c", 0.5, 0, 0.5]]}}, "run_times": {"relaxation_and_ground_state": ["The learned potential PET-OMat, first guess at the structure, which DFT may not use (12 atoms): 10 s on 4 vCPUs (Intel Xeon).", "r²SCAN single point, 2 runs (12 atoms): 15 s (48 k-points, spin-polarised) and 16 s (216 k-points, light settings) on 4 vCPUs (AMD EPYC).", "r²SCAN single point, 31 runs (spin-polarised): from 9 s (12 atoms, 216 k-points, light settings) to 71 s (24 atoms, 150 k-points, light settings) on 16 vCPUs (AMD EPYC), summing to 14 min.", "r²SCAN relaxation, 2 runs (spin-polarised, 5 steps): 29 s (12 atoms, 192 k-points) and 47 s (24 atoms, 96 k-points) on 16 vCPUs (AMD EPYC).", "r²SCAN single point with band energies (12 atoms, 432 k-points, bands at 214 k-points, spin-polarised): 38 s on 16 vCPUs (AMD EPYC).", "Together these used 4.3 vCPU-hours."]}}